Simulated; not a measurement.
{"formula": "Al2GeSe", "space_group": "I-42d", "property": "band gap's change with temperature", "method": {"name": "the non-adiabatic theory of Allen, Heine and Cardona, with r²SCAN's electrons and harmonic phonons from displaced atoms in a supercell, and a learned potential's thermal expansion", "program": "VASP 6.6.1, with our DFT code for the Born charges, the electronic permittivity and the expansion's effect on the gap; UPET 0.3.1 for the learned potentials; phonopy 4.13.0 to test the phonons; and our own scripts for the force constants, the longest polar waves, Fröhlich's estimate and the expansion", "known_error": "In our tests on tetrahedral group IV, III–V and II–VI semiconductors, 12 slopes near 300 K were typically 12% off measurement, mostly too gentle, and 15 zero-point shifts 40% off (most against the values in Miglio et al., arXiv:2011.12765), mostly too large in size, but other crystals may err far more: in LiH the method missed nearly all of the gap's measured fall from 0 to 300 K."}, "notes": ["Each shift, and each change of the cell, is from the static crystal, whose atoms are at rest. A band edge's shift is positive upward in energy. The edges' wave vectors are the ground state's, and a real or warm crystal may order its valleys otherwise. Excitons, spin–orbit coupling and the phonons' anharmonicity are left out.", "The thermal expansion is by the quasi-harmonic approximation to first order, in the learned potential PET-OMAD, on a structure that the potential relaxed and DFT didn't. Its strains are put on the cell that is given, and DFT gives their effect on the gap.", "Such potentials' expansions are typically 10 to 20% off measurement, and sometimes far more, and they often err on which axis expands more.", "The phonons were calculated in one supercell, of 64 atoms and with one wave vector for its electrons, and interpolated to a mesh of 14×14×14, with a correction for longer polar waves.", "The interpolation has the atoms' dipoles but not their quadrupoles, which overstates the piezoelectric coupling to sound, and can steepen the gap's fall by a few hundredths of a meV/K.", "Fröhlich's binding, αħω, is what the field of the polar phonons alone would give a carrier at its band edge, and is only for comparison. Its mass is the square of the mean of √m over directions and over the edge's bands, a polar phonon's energy from the edge.", "A band edge's k is in the reciprocal vectors of the cell that is given.", "The gap at 300 K is the ground state's gap plus the shift, so it has that gap's error.", "The remaining notes are on the crystal's structure and ground state.", "The gap in r²SCAN is typically 20 to 30% too narrow, by our tests."], "caution": "Some of these results are doubtful; see the notes after them.", "structure": {"cell": {"a": 5.723, "c": 11.576}, "sites": [["Al", "8d", 0.2317, 0.25, 0.125], ["Ge", "4a", 0, 0, 0], ["Se", "4b", 0, 0, 0.5]], "relaxed_in": "r²SCAN", "starting_structure": "a calculated one from the Alexandria database"}, "values": {"slope_at_300_K_meV_per_K": -0.49, "zero_point_shift_meV": -86, "shift_at_300_K_meV": -186, "change_from_0_to_300_K_meV": -100, "band_gap_at_300_K_in_r²SCAN_eV": 1.35, "by_vibrations_at_a_fixed_lattice": {"slope_at_300_K_meV_per_K": -0.49, "zero_point_shift_meV": -92, "shift_at_300_K_meV": -190}, "by_thermal_expansion": {"slope_at_300_K_meV_per_K": 0.0, "zero_point_shift_meV": 6, "shift_at_300_K_meV": 4}, "valence_edge_at_a_fixed_lattice": {"at": "a point near k = (0.29, 0.29, 0)", "slope_at_300_K_meV_per_K": 0.3, "zero_point_shift_meV": 53, "shift_at_300_K_meV": 113}, "conduction_edge_at_a_fixed_lattice": {"at": "a point near k = (0, 0, 0.94)", "slope_at_300_K_meV_per_K": -0.19, "zero_point_shift_meV": -39, "shift_at_300_K_meV": -77}, "frohlich_coupling": {"hole": 0.41, "electron": 0.33}, "frohlich_binding_meV": {"hole": 16, "electron": 13}, "frohlich_mass_m_e": {"hole": 0.67, "electron": 0.45}, "mean_electronic_permittivity": 9.2, "mean_static_permittivity": 12.2, "mean_polar_phonon_meV": 39, "mean_phonon_meV": 27, "rms_displacement_along_one_axis_pm": {"Al": {"0 K": 5.5, "300 K": 10.0}, "Ge": {"0 K": 4.3, "300 K": 9.4}, "Se": {"0 K": 4.2, "300 K": 8.9}}, "volume_change_in_a_learned_potential_percent": {"0 K": 0.55, "300 K": 0.9}, "axes_change_at_300_K_in_a_learned_potential_percent": {"a": 0.21, "c": 0.49}}, "ground_state": {"method": "r²SCAN", "program": "our DFT code", "energy_above_hull_meV_per_atom": 13, "band_gap_eV": 1.54, "magnetic_order": "none"}, "notes_on_the_results": {"notes": ["A second learned potential, PET-MAD, gives its own expansion, likewise of a structure that it relaxed, which moves the gap by +12 meV at 0 K and +24 meV at 300 K, with a slope of +0.064 meV/K.", "Halving that mesh moves the shifts at 0 and 300 K by 6 and 1 meV, and the slope by 0.02 meV/K.", "The conduction edge's shift was taken 0.04 Å⁻¹ from it, at the nearest point that the sums' meshes hold, which makes it less sure.", "In VASP's runs for the vibrations, the gap between the wave vectors of the ground state's edges is 1.53 eV before any shift."]}, "run_times": {"this_property": ["Our DFT code, r²SCAN single point, 8 runs (8 atoms): from 7 s (75 k-points) to 13 s (200 k-points) on 4 vCPUs (AMD EPYC), summing to 87 s.", "Our DFT code, r²SCAN DFPT permittivity and Born charges with their ground state (8 atoms, 75 k-points, further k-points of its own for the field's response): 28 s on 4 vCPUs (AMD EPYC).", "The learned potential PET-OMAD, relaxation, and quasi-harmonic phonons in supercells (8-atom unit cell): 2.3 min on 4 vCPUs (AMD EPYC).", "Our DFT code, r²SCAN single point with band energies, 10 runs (8 atoms, 75 k-points): from 6 s (bands at 3 k-points) to 14 s (bands at 39 k-points) on 4 vCPUs (AMD EPYC), summing to 1.8 min.", "The learned potential PET-MAD, relaxation, and quasi-harmonic phonons in supercells (8-atom unit cell): 3.6 min on 4 vCPUs (AMD EPYC)."]}}